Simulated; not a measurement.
{"formula": "YCoGa4", "space_group": "Pmma", "property": "relaxed structure and formation energy", "method": {"name": "r²SCAN", "program": "dft", "known_error": "On alloys and other crystals with few anions or none in our tests, it missed measured formation enthalpies by 0.05 eV per atom and volumes by 1.5% on average. Its competing phases and elements may have used any of our builds. Put on one zero, their energies agreed within 0.13 meV per atom in nine of ten, but about one magnetic run in fifty ended in another state."}, "notes": ["A learned potential took the relaxation's first steps, and DFT finished it. No distortion of lower symmetry was looked for, except any that an order of spins or orbitals brings, so the crystal may be unstable against one.", "The hull is built from a list of measured and predicted phases of these elements, in the same method. Most of those were relaxed by a learned potential and then loosely by DFT, which in a few left the potential's cell as it was.", "In our tests the cohesive energies of 22 transition metals missed by 0.4 eV per atom on average, and a compound carries its elements' errors in proportion.", "The states at the Fermi level are averaged over about 0.1 eV.", "A label such as Ga1 counts that element's sites, in the structure's order.", "The formation energy is relative to hcp Y (ferromagnetic in r²SCAN, unlike the real metal; the moments lower that metal by about 40 meV per Y atom), ferromagnetic fcc Co (lower in r²SCAN than its usual form) and α-Ga.", "r²SCAN puts the magnetic metals Cr, Fe and Co too low in energy beside many of their compounds, so one that has been made can seem unstable, most of all where that element is among its competing phases. In our tests, the formation energies of CoSb, Co₂P, Zr₂Co, HfCo₂, FeGe, FeSi and Cr₃Si lay about 0.1 to 0.2 eV per atom above measured ones, but those of Pt's alloys with Cr or Fe (CrPt₃, FePt, FePt₃ and Fe₃Pt) lay about as far below."], "values": {"formation_energy_eV_per_atom": -0.464, "energy_above_hull_meV_per_atom": 34, "cohesive_energy_eV_per_atom": 3.83, "band_gap_eV": 0.0, "states_at_fermi_level_per_eV_per_atom": 0.26, "unenhanced_sommerfeld_coefficient_mJ_per_K2_per_mol_of_atoms": 0.61, "density_g_per_cm3": 7.13, "volume_Å3_per_atom": 16.56, "magnetic_order": "none", "dimensions_of_bonding": 3, "is_polar": false, "nearest_neighbours_Å": {"Co–Ga": 2.27, "Y–Co": 2.88}, "neighbours": {"Y": "1 Co at 2.88 Å and 12 Ga (2 at 2.96, 2 at 3.14 and 8 at 3.15 Å)", "Co": "8 Ga (2 at 2.27 and 6 at 2.54 Å) and 1 Y at 2.88 Å", "Ga1": "2 Co at 2.27 Å (180° apart), 8 Ga (4 at 2.75 and 4 at 2.94 Å) and 2 Y at 3.14 Å [distorted cuboctahedron]", "Ga2": "2 Co at 2.54 Å, 8 Ga (4 at 2.75, 2 at 2.78 and 2 at 3.01 Å) and 2 Y at 2.96 Å [distorted cuboctahedron]", "Ga3": "2 Co at 2.54 Å, 6 Ga at 2.67 to 3.01 Å and 4 Y at 3.15 Å"}, "shortest_distances_of_other_pairs_Å": {"Y–Y": 3.96, "Co–Co": 3.96}, "lowest_mixture_of_other_formulas": [{"formula": "Y2Co3Ga9", "space_group": "Cmcm", "share_of_atoms": 0.518, "formation_energy_eV_per_atom": -0.457, "structure_is_from": "the Materials Project"}, {"formula": "Y4Co3Ga16", "space_group": "P4/mmm", "share_of_atoms": 0.426, "formation_energy_eV_per_atom": -0.512, "structure_is_from": "the Materials Project"}, {"formula": "YGa2", "space_group": "P6/mmm", "share_of_atoms": 0.056, "formation_energy_eV_per_atom": -0.773, "structure_is_from": "the Materials Project"}], "energy_above_that_mixture_meV_per_atom": 34}, "structure": {"cell": {"a": 7.533, "b": 3.957, "c": 6.667}, "sites": [["Y", "2e", 0.25, 0, 0.3768], ["Co", "2e", 0.25, 0, 0.8087], ["Ga", "2a", 0, 0, 0], ["Ga", "2f", 0.25, 0.5, 0.0471], ["Ga", "4j", 0.0703, 0.5, 0.6837]], "relaxed_in": "r²SCAN", "before_relaxation": {"source": "a calculated one from the Alexandria database", "space_group": "Pmma", "cell": {"a": 7.596, "b": 3.994, "c": 6.734}, "sites": [["Y", "2e", 0.25, 0, 0.3775], ["Co", "2e", 0.25, 0, 0.8063], ["Ga", "2a", 0, 0, 0], ["Ga", "2f", 0.25, 0.5, 0.0489], ["Ga", "4j", 0.0686, 0.5, 0.6836]]}}, "notes_on_the_results": {"notes": ["Another structure of this formula, one built by analogy with a form of SmCoGa₄, in space group Cmcm, lies 16 meV per atom below the crystal. That structure has a formation energy of −0.479 eV per atom and 16.7 Å³ per atom, and is listed with 12 atoms in its primitive cell. On its own mesh of k-points, that structure's gap is zero in r²SCAN.", "No lower state came from starting with parallel or opposed spins.", "Its electrons could fill whole bands, but these overlap the next by at least 0.84 eV."]}, "run_times": {"relaxation_and_ground_state": ["The learned potential PET-OMat, first guess at the structure, which DFT may not use (12 atoms): 12 s on 4 vCPUs (Intel Xeon).", "r²SCAN single point, 8 runs (12 atoms): from 19 s (192 k-points, light settings) to 52 s (168 k-points, spin-polarised, light settings) on 4 vCPUs (Intel Xeon), summing to 4.3 min.", "r²SCAN single point, 4 runs (24 atoms, spin-polarised, light settings): from 17 s to 41 s (both of those: 96 k-points) on 16 vCPUs, summing to 97 s.", "r²SCAN relaxation (12 atoms, 200 k-points, 6 steps): 10 s on 16 vCPUs (AMD EPYC).", "r²SCAN single point with band energies (12 atoms, 224 k-points, bands at 204 k-points): 9 s on 16 vCPUs (AMD EPYC).", "Together these used 49 vCPU-minutes."]}}